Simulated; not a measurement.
{"series": "Guests put into the same voids of amorphous Ru₇₀Ta₃₀, in which only the guest changes", "guest": "Ti", "host": "amorphous Ru₇₀Ta₃₀", "what": "One extra Ti atom, put in turn into each cell's roomiest void and the roomiest that lies 4.5 Å or more from that, and the lowest way that was found out of the place in which it comes to rest. That can be the site of a host atom, which it has pushed away. These are single hops, often uphill or with neighbours moving too, and not a path across the film.", "method": "Plane-wave PAW DFT in our DFT code, in neutral cells at the host's own lattice, with a Gaussian smearing of 0.1 eV and no vibrational terms. r²SCAN relaxed the atoms to about 0.025 eV/Å, and ran climbing-image elastic bands to 0.06, at the one k-point (¼, ¼, ¼) and without the program's default test that a top has only one unstable direction. Its energies are single points with a search for lower electronic states, on a shifted 2×2×2 mesh, with a smooth cutoff centred on 510 eV, and are extrapolated to no smearing. PBEsol and RPBE have the same structures, scaled to the host's volume in that functional, with no relaxation or search of their own, so a very low barrier can come out negative. They start from r²SCAN's state, or for a foreign guest from V to Ni afresh, with a moment on it.", "search": "The learned potential PET-MAD-S 1.6 let the guest fall, up to six times, to any lower state that it found within 2 Å or behind a barrier under 0.3 eV. It then pulled it in up to 16 directions until it rested in a well 2 Å or more away, and relaxed up to six of those paths. r²SCAN ran up to four of the lowest. From r²SCAN's start, another learned potential then made bands to up to 32 points around the guest, and r²SCAN ran up to three of the lowest. Where r²SCAN met a lower start, both searches proposed again from there, for up to six rounds in all. r²SCAN's lowest band from the last start that moves the guest 1.8 Å or more is given, with any that ends in a well preferred. In 1 of the voids a like guest's result pointed to a much lower path or site, so its path, or its whole structure with this guest in its place, was tried too, with more rounds from any lower start. ", "definitions": "The solution energy is the cell's with the guest, less the host's and that of an atom of the guest's element. Where the host relaxed to a lower state once the guest was taken out, that state is the reference (host_settled_by_eV). The barrier is the path's top over its start, and the top over the element is the sum of those two. Any settling of the glass along the path counts in its top and end. An element's reference is its crystal, relaxed in each functional: hexagonal close-packed Ti. A rate is (kT/h) exp(−barrier/kT), with that prefactor assumed, for a guest that is already at the start. It ignores the hop back, and so is no rate of diffusion. Neighbours lie within 0.45 Å of the sum of the two covalent radii. Charges and volumes are Bader's, and are null where the program warned of unstable basins at or beside the guest, and for Be, whose charges proved erratic. Moments are Hirshfeld's, and in a host that is otherwise no magnet a small one on the cell alone may be an artefact. atoms_near lists those within 3.6 Å of the guest, by their x, y and z from it in Å. band is at the one k-point, and gives each image's distance of the guest from its start in Å, and its energy in eV. Of the other bands, an unfinished one was usually stopped as too high, so its top is no saddle, and one to no well ends under 0.05 eV below its top. band's_warnings are the program's own codes. estimated_change_at_a_relaxed_volume_eV comes from the pressures and the bulk modulus, and isn't included in any value.", "lab_check": "This missed its check. In 16 scored cases in glasses of metals alone, the main method's mean barrier was on average 48% from the measured activation energy of diffusion (Hahn et al., 1987; Dörner and Mehrer, 1991; Sharma et al., 1994; Faupel et al., 2003; Rigoni et al., 2024), and too low in all, where our mark was 20%. So these single hops' barriers and rates shouldn't be taken for those of long-range diffusion. Changes between guests in one glass were off by a mean of 0.18 eV, or 65% of their measured size, and 8 of the 8 over 0.3 eV had the right sign. Ag's mean barrier in CuZr was 32% over a doubtful measurement that we had set aside beforehand. No solution energy was checked.", "known_errors": "Sites differ, so in nitrides and carbides a case's mean solution energy has a standard error of about 0.24 eV (34% of its typical size), and its mean barrier one of 0.23 eV (18%). In other hosts those are 0.16 eV (26%) and 0.18 eV (16%). A missed path leaves a barrier too high, and a missed site leaves a solution energy too high and usually its barrier too low. A settling of the glass that no run exposed counts as binding, and leaves a solution energy too low. The later rounds of the search lowered the first round's top by over 0.1 eV in 161 of 791 voids. In 5% of hops the motion across the top is chiefly the host's, so the barrier of the guest's own step may differ. In 15 cases, a search twice as hard from another seed moved 90 solution energies by a mean of 0.24 eV (31% of their mean size): 22 down and 14 up by over 0.1 eV, and at worst by 2.0. It moved 88 barriers by a mean of 0.29 eV (22% of their mean size): 22 down and 24 up by over 0.1 eV, and at worst by 2.5. It moved those 15 cases' mean barriers by a mean of 0.16 eV (12% of their mean size). Going from the one k-point to the mesh moved 1309 barriers of voids and vacancies by a mean of 0.05 eV (5% of their mean size), and a 3×3×3 mesh then moved 16 voids' barriers by a mean of 0.02 eV (1% of their mean size). VASP's r²SCAN, on the same structures, differed from 23 barriers by a mean of 0.005 eV (0.5% of their mean size). The test of a top's order left 13 voids' barriers unchanged, 12 of them in metallic glasses. Three more, in trial cells of nitrides, gave no comparison, as the repeat found a lower start. No larger cell was tried.", "the_host": {"cells": "3 periodic cells with no surface, chosen from four or five for a low energy and no strong Bragg peak, though so small a cell can be partly ordered or demixed. Learned potentials quenched them from the melt (NEP89, under 1 GPa, at about 100 K/ps; PET-MAD-S 1.6 at about 60 K/ps). The learned PET-MAD-S 1.6 annealed each briefly and kept whichever of 460 or more local disturbances, swaps of unlike atoms among them, lowered it, and r²SCAN relaxed it to about zero stress. Such a glass can still settle further, and a deposited film can be more porous, less pure or crystalline.", "atoms_in_a_cell": {"Ru": 70, "Ta": 30}, "in_r²SCAN_without_spin": {"density_g_cm3": 13.65, "one_cell's_rough_bulk_modulus_GPa": 280, "states_at_the_Fermi_level_per_eV_and_atom": 0.82, "mean_Bader_charges_e": {"Ru": -0.55, "Ta": 1.28}}}, "over_the_voids": {"solution_energy_eV": {"count": 6, "mean": {"r²SCAN": -0.83, "PBEsol": -0.83, "RPBE": -0.74}, "r²SCAN's_range": [-1.66, -0.06], "r²SCAN's_standard_error": 0.28, "methods'_agreement_beyond_0.05_eV": {"on_each_member's_sign": {"agree": 4, "disagree": 0, "too_close_to_tell": 2}, "on_each_pair's_order": {"agree": 13, "disagree": 0, "too_close_to_tell": 2}}}, "barrier_eV": {"count": 6, "mean": {"r²SCAN": 1.53, "PBEsol": 1.57, "RPBE": 1.43}, "r²SCAN's_range": [3.18], "r²SCAN's_standard_error": 0.34, "methods'_agreement_beyond_0.05_eV": {"on_each_member's_sign": {"agree": 6, "disagree": 0}, "on_each_pair's_order": {"agree": 14, "disagree": 1}}}, "top_over_the_element_eV": {"count": 6, "mean": {"r²SCAN": 0.69, "PBEsol": 0.75, "RPBE": 0.69}, "r²SCAN's_range": [-0.11, 1.65], "r²SCAN's_standard_error": 0.26, "methods'_agreement_beyond_0.05_eV": {"on_each_member's_sign": {"agree": 5, "disagree": 1}, "on_each_pair's_order": {"agree": 15, "disagree": 0}}}}, "voids": [{"cell": 1, "doubts": ["Some of these results are doubtful; see the notes after them."], "barrier_eV": {"PBEsol": 0.88, "RPBE": 0.78}, "end_over_start_eV": {"PBEsol": 0.89, "RPBE": 0.79}, "log10_of_the_hop's_rate_per_s": {"100 °C": {"r²SCAN": 1.3, "PBEsol": 1.1, "RPBE": 2.3, "spread": 1.2}, "400 °C": {"r²SCAN": 6.7, "PBEsol": 6.6, "RPBE": 7.3, "spread": 0.7}}, "in_r²SCAN": {"start's_distance_from_the_void_Å": 2.0, "at_the_start": {"neighbours": {"Ru": {"count": 8, "shortest_Å": 2.36, "mean_Å": 2.58}, "Ta": {"count": 5, "shortest_Å": 3.12, "mean_Å": 3.31}}, "charge_e": 1.33, "volume_Å³": 8.6, "moment_μB": 0.0, "atoms_near": "Ru 1.17 2.00 0.45; Ru -2.25 0.29 -0.67; Ru 1.65 -0.38 1.73; Ru 1.65 0.22 -1.81; Ru -0.85 -2.18 -0.76; Ru -1.43 -0.94 1.87; Ru 2.04 -1.97 -0.21; Ta -0.56 -0.50 -3.03; Ta -0.51 2.42 -1.94; Ta -0.21 1.25 2.92; Ru -1.45 2.76 0.81; Ta 3.43 0.74 0.01"}, "host_atoms_displaced_over_1_Å_at_the_start": {"Ru": 3}, "rise_in_the_cell's_pressure_on_insertion_GPa": 3.02, "estimated_change_at_a_relaxed_volume_eV": {"solution_energy": -0.16, "barrier": -0.02}, "at_the_top": {"neighbours": {"Ru": {"count": 9, "shortest_Å": 2.26, "mean_Å": 2.77}, "Ta": {"count": 3, "shortest_Å": 2.76, "mean_Å": 2.83}}, "charge_e": 1.22, "volume_Å³": 9.1, "moment_μB": 0.0, "atoms_near": "Ru 2.20 0.50 -0.05; Ru -1.17 -1.40 -1.36; Ru -1.15 1.84 1.03; Ru -0.55 -2.21 1.35; Ta 0.60 -0.20 2.69; Ru -2.15 0.92 -1.49; Ta 0.36 0.98 -2.62; Ta -2.66 -0.44 1.08; Ru 2.14 -1.94 0.75; Ru 1.13 2.83 -0.78; Ru 1.27 2.23 1.85; Ru 2.19 -1.46 -2.06"}, "moving_most_across_the_top": "Ru, 2.3 Å from the guest", "at_the_end": {"neighbours": {"Ru": {"count": 8, "shortest_Å": 2.27, "mean_Å": 2.66}, "Ta": {"count": 4, "shortest_Å": 2.78, "mean_Å": 2.99}}, "charge_e": 1.22, "volume_Å³": 8.9, "moment_μB": 0.0}, "jump_Å": 2.22, "neighbours_left_behind": 6, "other_atoms_that_moved_over_1_Å": ["Ru 1.4"], "band": [[0.0, 0.0], [0.2, 0.2], [0.6, 0.42], [0.9, 0.74], [1.4, 0.82], [1.8, 0.93], [2.0, 0.86], [2.2, 0.86]], "other_bands'_tops_eV": ["0.93 (to no well)", "0.93 (to no well)", "1.17 (unfinished)", "1.65 (unfinished)", "2.28 (unfinished)"], "moved_with_spin": false, "rise_in_the_cell's_pressure_from_start_to_top_GPa": 0.17}, "notes_on_the_results": {"doubts": ["The end lies under 0.05 eV below the top, on the band or in the single points, so the guest may fall straight back."]}}, {"cell": 1, "took_the_site_of_a_host_atom": "Ru", "solution_energy_eV": {"r²SCAN": -0.06, "PBEsol": 0.01, "RPBE": -0.02}, "barrier_eV": {"r²SCAN": 1.19, "PBEsol": 1.3, "RPBE": 1.13}, "top_over_the_element_eV": {"r²SCAN": 1.13, "PBEsol": 1.3, "RPBE": 1.11}, "end_over_start_eV": {"r²SCAN": 0.78, "RPBE": 0.76}, "log10_of_the_hop's_rate_per_s": {"100 °C": {"r²SCAN": -3.1, "PBEsol": -4.6, "RPBE": -2.4, "spread": 2.2}, "400 °C": {"r²SCAN": 4.3, "PBEsol": 3.5, "RPBE": 4.7, "spread": 1.2}}, "in_r²SCAN": {"start's_distance_from_the_void_Å": 1.9, "at_the_start": {"neighbours": {"Ru": {"count": 9, "shortest_Å": 2.51, "mean_Å": 2.77}, "Ta": {"count": 4, "shortest_Å": 2.8, "mean_Å": 3.07}}, "charge_e": 1.36, "volume_Å³": 9.5, "moment_μB": 0.0, "atoms_near": "Ru 1.22 -1.16 1.87; Ru -0.38 0.92 -2.31; Ru 0.82 1.49 1.97; Ru -1.57 1.98 0.78; Ru -1.98 -1.73 0.35; Ta -0.65 -1.79 -2.05; Ru -1.13 -0.39 2.65; Ru -2.78 0.35 -0.91; Ta 2.87 0.65 0.60; Ru 0.75 -2.93 0.06; Ta 0.67 2.96 -0.40; Ru 1.98 -1.57 -1.78; Ta 2.17 0.96 -2.46"}, "host_atoms_displaced_over_1_Å_at_the_start": {"Ru": 2, "Ta": 1}, "rise_in_the_cell's_pressure_on_insertion_GPa": 2.82, "estimated_change_at_a_relaxed_volume_eV": {"solution_energy": -0.14, "barrier": -0.1}, "at_the_top": {"neighbours": {"Ru": {"count": 10, "shortest_Å": 2.49, "mean_Å": 2.99}, "Ta": {"count": 5, "shortest_Å": 2.81, "mean_Å": 3.06}}, "charge_e": 1.33, "volume_Å³": 10.3, "moment_μB": 0.0, "atoms_near": "Ru 2.07 0.15 1.39; Ru -1.69 -0.96 -1.63; Ru -0.99 1.91 1.54; Ta 1.90 1.78 -1.06; Ta -2.59 -0.43 1.16; Ru 0.19 -1.81 2.26; Ru -0.72 -2.82 -0.01; Ta 0.81 -2.19 -1.96; Ru 0.70 0.20 -3.06; Ru -0.27 3.16 -0.72; Ru -2.70 1.79 -0.43; Ta -1.18 1.68 -2.54; Ru 2.18 -2.38 0.63; Ta 0.29 0.57 3.24; Ru 1.32 2.74 1.74"}, "moving_most_across_the_top": "Ru, 5.7 Å from the guest", "at_the_end": {"neighbours": {"Ru": {"count": 9, "shortest_Å": 2.39, "mean_Å": 2.95}, "Ta": {"count": 5, "shortest_Å": 2.77, "mean_Å": 2.93}}, "charge_e": 1.28, "volume_Å³": 10.0, "moment_μB": 0.0}, "jump_Å": 2.38, "neighbours_left_behind": 5, "other_atoms_that_moved_over_1_Å": ["Ru 2.2", "Ta 1.8", "Ru 1.5", "Ta 1.4", "Ta 1.2"], "band": [[0.0, 0.0], [0.2, 0.07], [0.5, 0.29], [0.7, 0.55], [1.1, 0.88], [1.5, 1.09], [1.7, 1.1], [1.9, 1.22], [2.1, 1.04], [2.3, 0.85], [2.4, 0.78]], "other_bands'_tops_eV": ["1.97 (unfinished)", "2.35 (unfinished)", "3.03 (unfinished)"], "moved_with_spin": false, "rise_in_the_cell's_pressure_from_start_to_top_GPa": 0.89}}, {"cell": 2, "doubts": ["Some of these results are doubtful; see the notes after them."], "solution_energy_eV": {"r²SCAN": -0.69, "PBEsol": -0.76, "RPBE": -0.63}, "barrier_eV": {"r²SCAN": 1.13, "PBEsol": 1.08, "RPBE": 1.05}, "top_over_the_element_eV": {"r²SCAN": 0.44, "PBEsol": 0.32, "RPBE": 0.42}, "end_over_start_eV": {"r²SCAN": 1.1, "PBEsol": 1.04, "RPBE": 1.03}, "log10_of_the_hop's_rate_per_s": {"100 °C": {"r²SCAN": -2.4, "PBEsol": -1.6, "RPBE": -1.3, "spread": 1.1}, "400 °C": {"r²SCAN": 4.7, "PBEsol": 5.1, "RPBE": 5.3, "spread": 0.6}}, "in_r²SCAN": {"start's_distance_from_the_void_Å": 0.7, "at_the_start": {"neighbours": {"Ru": {"count": 8, "shortest_Å": 2.33, "mean_Å": 2.88}, "Ta": {"count": 6, "shortest_Å": 2.72, "mean_Å": 3.01}}, "charge_e": 1.19, "volume_Å³": 9.7, "moment_μB": 0.0, "atoms_near": "Ru -1.64 0.25 -1.64; Ru 0.68 2.37 0.29; Ru -2.27 0.08 1.08; Ta 2.02 -0.23 1.80; Ru 0.79 -1.65 -2.04; Ta 2.38 1.01 -1.10; Ta -1.26 -2.47 -0.65; Ru 0.92 -2.80 0.55; Ta -0.76 -1.81 2.30; Ta -0.46 1.64 2.55; Ru -1.90 2.55 0.05; Ru 2.96 -1.53 -0.45; Ru -0.26 2.54 -2.24"}, "host_atoms_displaced_over_1_Å_at_the_start": {"Ru": 1}, "rise_in_the_cell's_pressure_on_insertion_GPa": 2.63, "estimated_change_at_a_relaxed_volume_eV": {"solution_energy": -0.12, "barrier": 0.01}, "at_the_top": {"neighbours": {"Ru": {"count": 8, "shortest_Å": 2.36, "mean_Å": 2.79}, "Ta": {"count": 5, "shortest_Å": 2.61, "mean_Å": 3.01}}, "charge_e": 1.27, "volume_Å³": 9.5, "moment_μB": 0.0, "atoms_near": "Ru 0.33 -2.32 -0.31; Ru -2.32 0.73 0.61; Ta 1.12 1.50 1.82; Ru -0.34 2.65 -0.21; Ru 2.28 -0.72 -1.25; Ta -1.99 -1.51 -1.24; Ru -0.02 -0.81 -2.67; Ta 1.57 1.82 -1.63; Ta -1.66 -1.86 1.67; Ru 1.00 -1.82 2.18; Ru -0.61 0.13 3.06; Ru -2.01 1.19 -2.08; Ru 3.23 -0.53 1.40"}, "moving_most_across_the_top": "Ta, 2.6 Å from the guest", "at_the_end": {"neighbours": {"Ru": {"count": 9, "shortest_Å": 2.46, "mean_Å": 2.87}, "Ta": {"count": 5, "shortest_Å": 2.62, "mean_Å": 3.03}}, "charge_e": 1.3, "volume_Å³": 9.6, "moment_μB": 0.0}, "jump_Å": 1.9, "neighbours_left_behind": 5, "other_atoms_that_moved_over_1_Å": ["Ru 1.2", "Ru 1.2", "Ta 1.1", "Ta 1.1", "Ru 1.0"], "band": [[0.0, 0.0], [0.0, 0.28], [0.0, 0.3], [0.1, 0.52], [0.5, 0.87], [0.9, 1.01], [1.3, 1.23], [1.6, 1.16], [1.8, 0.97], [1.9, 1.04], [1.9, 1.07]], "band's_warnings": ["neb_end_point"], "other_bands'_tops_eV": ["2.02", "2.16", "2.23", "2.16 (unfinished)", "2.65 (unfinished)", "2.72 (unfinished)"], "moved_with_spin": false, "rise_in_the_cell's_pressure_from_start_to_top_GPa": -0.12}, "notes_on_the_results": {"doubts": ["The end lies under 0.05 eV below the top, on the band or in the single points, so the guest may fall straight back."]}}, {"cell": 2, "took_the_site_of_a_host_atom": "Ru", "solution_energy_eV": {"r²SCAN": -1.53, "PBEsol": -1.58, "RPBE": -1.42}, "barrier_eV": {"r²SCAN": 3.18, "PBEsol": 3.31, "RPBE": 3.02}, "top_over_the_element_eV": {"r²SCAN": 1.65, "PBEsol": 1.73, "RPBE": 1.6}, "end_over_start_eV": {"r²SCAN": 2.56, "PBEsol": 2.74, "RPBE": 2.46}, "log10_of_the_hop's_rate_per_s": {"100 °C": {"r²SCAN": -30.1, "PBEsol": -31.8, "RPBE": -27.9, "spread": 3.9}, "400 °C": {"r²SCAN": -10.7, "PBEsol": -11.6, "RPBE": -9.5, "spread": 2.1}}, "in_r²SCAN": {"start's_distance_from_the_void_Å": 1.4, "at_the_start": {"neighbours": {"Ru": {"count": 10, "shortest_Å": 2.39, "mean_Å": 2.79}, "Ta": {"count": 4, "shortest_Å": 2.91, "mean_Å": 3.2}}, "volume_Å³": 9.3, "moment_μB": 0.0, "atoms_near": "Ru -0.81 -2.24 -0.01; Ru 1.16 -1.23 1.88; Ru -0.23 2.54 0.28; Ru -2.51 0.86 0.20; Ru 1.98 1.41 1.21; Ru -1.53 -0.81 2.15; Ru -1.12 1.87 -1.92; Ta 2.02 1.40 -1.55; Ru 0.21 -0.02 -2.92; Ta -2.40 -0.62 -1.86; Ru 3.07 -0.62 0.09; Ta 1.73 -2.00 -1.70; Ru 0.33 1.03 3.15"}, "host_atoms_displaced_over_1_Å_at_the_start": {"Ru": 2}, "rise_in_the_cell's_pressure_on_insertion_GPa": 2.44, "estimated_change_at_a_relaxed_volume_eV": {"solution_energy": -0.1, "barrier": -0.1}, "at_the_top": {"neighbours": {"Ru": {"count": 9, "shortest_Å": 2.48, "mean_Å": 2.73}, "Ta": {"count": 4, "shortest_Å": 3.01, "mean_Å": 3.23}}, "charge_e": 1.37, "volume_Å³": 9.5, "moment_μB": 0.0, "atoms_near": "Ru 0.84 -1.41 1.86; Ru -2.23 0.24 1.20; Ru 1.25 0.71 -2.11; Ru -1.21 1.71 -1.47; Ru 1.74 1.16 1.53; Ru -2.16 -0.97 -1.28; Ru -1.30 -2.34 0.68; Ta 1.76 -1.99 -1.41; Ta 0.41 3.11 0.15; Ru 3.00 -1.02 0.37; Ru -0.27 0.62 3.12; Ta -0.31 -0.98 -3.12; Ta 3.06 1.56 -0.66"}, "moving_most_across_the_top": "Ta, 3.0 Å from the guest", "at_the_end": {"neighbours": {"Ru": {"count": 11, "shortest_Å": 2.54, "mean_Å": 2.9}, "Ta": {"count": 4, "shortest_Å": 2.92, "mean_Å": 3.17}}, "charge_e": 1.42, "volume_Å³": 9.6, "moment_μB": 0.0}, "jump_Å": 3.01, "neighbours_left_behind": 8, "other_atoms_that_moved_over_1_Å": ["Ta 2.8", "Ru 2.7"], "band": [[0.0, 0.0], [0.3, 0.49], [0.7, 1.18], [1.3, 2.29], [1.8, 2.83], [2.3, 3.06], [2.6, 3.08], [2.7, 3.18], [2.8, 2.99], [2.9, 2.72], [3.0, 2.5]], "other_bands'_tops_eV": ["3.62 (unfinished)", "3.68 (unfinished)", "3.72 (unfinished)", "3.77 (unfinished)", "4.60 (unfinished)"], "moved_with_spin": false, "rise_in_the_cell's_pressure_from_start_to_top_GPa": 0.98}}, {"cell": 3, "solution_energy_eV": {"r²SCAN": -0.99, "PBEsol": -0.99, "RPBE": -0.91}, "barrier_eV": {"r²SCAN": 1.26, "PBEsol": 1.17, "RPBE": 1.13}, "top_over_the_element_eV": {"r²SCAN": 0.27, "PBEsol": 0.18, "RPBE": 0.22}, "end_over_start_eV": {"r²SCAN": 1.11, "PBEsol": 1.04, "RPBE": 1.02}, "log10_of_the_hop's_rate_per_s": {"100 °C": {"r²SCAN": -4.2, "PBEsol": -2.9, "RPBE": -2.4, "spread": 1.8}, "400 °C": {"r²SCAN": 3.7, "PBEsol": 4.4, "RPBE": 4.7, "spread": 1.0}}, "in_r²SCAN": {"start's_distance_from_the_void_Å": 4.2, "at_the_start": {"neighbours": {"Ru": {"count": 10, "shortest_Å": 2.4, "mean_Å": 2.7}, "Ta": {"count": 3, "shortest_Å": 2.8, "mean_Å": 3.13}}, "charge_e": 1.35, "volume_Å³": 8.8, "moment_μB": 0.0, "atoms_near": "Ru -1.66 -0.14 -1.73; Ru -0.73 1.41 1.82; Ru -0.28 -1.36 2.06; Ru 2.60 -0.26 -0.25; Ru -0.96 -2.44 -0.25; Ru 1.41 2.28 0.16; Ru 1.29 1.14 -2.10; Ru 1.68 0.20 2.13; Ta 0.68 -1.39 -2.34; Ru 1.46 -2.73 0.49; Ru -0.68 2.75 -1.45; Ta -2.57 2.00 0.25; Ta -2.87 -0.51 1.61"}, "host_atoms_displaced_over_1_Å_at_the_start": {"Ru": 10, "Ta": 3}, "rise_in_the_cell's_pressure_on_insertion_GPa": 2.96, "estimated_change_at_a_relaxed_volume_eV": {"solution_energy": -0.16, "barrier": -0.03}, "at_the_top": {"neighbours": {"Ru": {"count": 8, "shortest_Å": 2.44, "mean_Å": 2.67}, "Ta": {"count": 3, "shortest_Å": 2.78, "mean_Å": 2.89}}, "charge_e": 1.25, "volume_Å³": 9.2, "moment_μB": 0.0, "atoms_near": "Ru -0.16 -1.42 -1.97; Ru -1.77 -1.28 1.13; Ru 2.10 -0.50 -1.19; Ru -0.17 0.39 2.46; Ru -2.03 0.47 -1.48; Ru 0.93 2.29 0.97; Ta 2.36 -0.28 1.45; Ta -1.98 1.87 0.73; Ru 0.96 -2.74 0.10; Ta 0.34 2.51 -1.75; Ru 0.62 -2.12 2.58"}, "moving_most_across_the_top": "the guest", "at_the_end": {"neighbours": {"Ru": {"count": 8, "shortest_Å": 2.4, "mean_Å": 2.7}, "Ta": {"count": 4, "shortest_Å": 2.79, "mean_Å": 2.95}}, "charge_e": 1.26, "volume_Å³": 9.2, "moment_μB": 0.0}, "jump_Å": 3.18, "neighbours_left_behind": 8, "other_atoms_that_moved_over_1_Å": ["Ru 2.6", "Ru 1.8", "Ru 1.0"], "band": [[0.0, 0.0], [0.1, 0.23], [0.5, 0.57], [1.0, 0.76], [1.2, 0.82], [1.4, 0.67], [1.7, 0.59], [1.9, 0.71], [2.3, 0.95], [2.7, 1.28], [3.2, 1.13]], "other_bands'_tops_eV": ["1.68", "1.97", "2.01 (unfinished)", "2.04 (unfinished)"], "moved_with_spin": false, "rise_in_the_cell's_pressure_from_start_to_top_GPa": 0.29}}, {"cell": 3, "solution_energy_eV": {"r²SCAN": -1.66, "PBEsol": -1.66, "RPBE": -1.45}, "barrier_eV": {"r²SCAN": 1.55, "PBEsol": 1.72, "RPBE": 1.47}, "top_over_the_element_eV": {"r²SCAN": -0.11, "PBEsol": 0.05, "RPBE": 0.01}, "end_over_start_eV": {"r²SCAN": 0.25, "PBEsol": 0.25, "RPBE": 0.21}, "log10_of_the_hop's_rate_per_s": {"100 °C": {"r²SCAN": -8.0, "PBEsol": -10.3, "RPBE": -6.9, "spread": 3.4}, "400 °C": {"r²SCAN": 1.6, "PBEsol": 0.3, "RPBE": 2.2, "spread": 1.9}}, "host_settled_by_eV": {"r²SCAN": 0.26}, "in_r²SCAN": {"start's_distance_from_the_void_Å": 1.1, "at_the_start": {"neighbours": {"Ru": {"count": 7, "shortest_Å": 2.36, "mean_Å": 2.74}, "Ta": {"count": 5, "shortest_Å": 2.78, "mean_Å": 2.95}}, "charge_e": 1.23, "volume_Å³": 9.5, "moment_μB": 0.0, "atoms_near": "Ru 1.89 1.12 0.87; Ru 0.63 -1.25 -1.93; Ru -0.48 1.93 1.56; Ru 0.53 -2.45 0.43; Ta -2.20 0.39 -1.65; Ta 0.03 -0.74 2.77; Ta -0.07 2.74 -0.98; Ru -2.45 0.03 1.59; Ta -2.21 -2.04 -0.19; Ru 2.84 -1.32 -0.17; Ta 2.45 0.85 -1.83; Ru -0.13 1.30 -3.02; Ru 2.52 -0.98 2.26"}, "host_atoms_displaced_over_1_Å_at_the_start": {"Ru": 6}, "rise_in_the_cell's_pressure_on_insertion_GPa": 2.03, "estimated_change_at_a_relaxed_volume_eV": {"solution_energy": -0.07, "barrier": -0.1}, "at_the_top": {"neighbours": {"Ru": {"count": 8, "shortest_Å": 2.34, "mean_Å": 2.83}, "Ta": {"count": 5, "shortest_Å": 2.9, "mean_Å": 3.05}}, "charge_e": 1.27, "volume_Å³": 10.1, "moment_μB": 0.0, "atoms_near": "Ru 0.20 -1.29 -1.94; Ru -1.41 1.67 1.16; Ru 0.07 -2.50 0.42; Ru 0.90 1.69 1.83; Ru 2.44 -1.54 -0.22; Ta -0.50 -0.80 2.74; Ta 2.16 0.80 -1.77; Ru 1.97 -0.90 2.10; Ta -0.66 2.75 -1.08; Ta -2.60 0.43 -1.51; Ru -0.60 1.22 -3.02; Ta -2.63 -2.06 -0.21; Ru -3.06 -0.14 1.60"}, "moving_most_across_the_top": "Ru, 2.6 Å from the guest", "at_the_end": {"neighbours": {"Ru": {"count": 8, "shortest_Å": 2.44, "mean_Å": 2.72}, "Ta": {"count": 4, "shortest_Å": 2.66, "mean_Å": 2.94}}, "charge_e": 1.3, "volume_Å³": 9.5, "moment_μB": 0.0}, "jump_Å": 2.25, "neighbours_left_behind": 6, "other_atoms_that_moved_over_1_Å": ["Ru 2.7", "Ru 2.6"], "band": [[0.0, 0.0], [0.3, 0.69], [0.5], [0.8, 1.15], [0.8, 0.93], [0.9, 1.02], [1.4, 0.97], [1.8, 0.7], [2.0, 0.42], [2.1, 0.34], [2.2, 0.28]], "other_bands'_tops_eV": ["1.59", "1.62", "1.59 (unfinished)", "1.62 (unfinished)", "2.25 (unfinished)"], "moved_with_spin": false, "rise_in_the_cell's_pressure_from_start_to_top_GPa": 1.1}}], "run_times": ["a search for paths on the learned potential PET-MAD-S 1.6 (101 atoms): 4,106 s on 16 vCPUs (AMD EPYC).", "r²SCAN relaxations and elastic bands in our DFT code, for a guest in a void, 16 runs (101 atoms): 56 to 225 s each on one H100.", "searches for saddles and their ends with a learned potential, and not DFT, 7 runs (101 atoms): 45 to 140 s each on one shared H100.", "a search for paths on the learned potential PET-MAD-S 1.6, 2 runs (101 atoms): 1,243 to 1,790 s each on 4 vCPUs (Intel Xeon).", "searches for lower electronic states, and single points in r²SCAN, PBEsol and RPBE, in our DFT code, 8 runs (100 to 101 atoms): 56 to 200 s each on one H100.", "r²SCAN relaxation of an element's crystal in our DFT code (2 atoms): 12 s on 8 vCPUs (AMD EPYC).", "PBEsol relaxation of an element's crystal in our DFT code (2 atoms): 8 s on 8 vCPUs (AMD EPYC).", "RPBE relaxation of an element's crystal in our DFT code (2 atoms): 8 s on 8 vCPUs (AMD EPYC).", "searches for lower electronic states, and single points in r²SCAN, PBEsol and RPBE, in our DFT code, 2 runs (100 atoms): 44 to 48 s each on one H200."]}